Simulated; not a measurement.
{"formula": "Hf5NiRu4", "space_group": "P4/mmm", "property": "Bader charges", "method": {"name": "r²SCAN, with Bader's analysis of the density", "program": "our DFT code", "known_error": "In our tests on over 100 crystals, our DFT code's and VASP's mean charges of an element differed by 0.01 e in the median, and by about 0.3 e at most, in perchlorates, where our DFT code's match a calculation with all the electrons."}, "notes": ["Sites are numbered by element in the order of the structure's list, and are given only where an element's atoms differ by 0.05 e or more.", "A Bader charge is not an oxidation state: in a salt it's usually smaller, and in an alloy it also counts how the atoms share the space.", "Our own script averages the atoms' charges, and gives any maximum of the density on a bond between two like atoms of a non-metal or metalloid to those atoms.", "Electrons between the atoms, as in an electride, count as an atom's unless the density has a maximum there.", "The values leave out spin–orbit coupling.", "The remaining notes are on the crystal's structure and ground state.", "r²SCAN can give a metal moments that are too large, or that the real one lacks, and can choose the wrong order."], "structure": {"cell": {"a": 3.225, "c": 16.042}, "sites": [["Hf", "1a", 0, 0, 0], ["Hf", "2g", 0, 0, 0.2017], ["Hf", "2g", 0, 0, 0.4033], ["Ni", "1d", 0.5, 0.5, 0.5], ["Ru", "2h", 0.5, 0.5, 0.101], ["Ru", "2h", 0.5, 0.5, 0.3029]], "relaxed_in": "r²SCAN", "starting_structure": "a calculated one from the Alexandria database"}, "values": {"mean_charges_e": {"Hf": 1.54, "Ni": -1.31, "Ru": -1.6}, "charges_of_unlike_sites_e": {"Hf1": 1.57, "Hf2": 1.58, "Hf3": 1.5}, "mean_basin_volumes_Å3": {"Hf": 13.1, "Ni": 17.4, "Ru": 21.0}}, "ground_state": {"method": "r²SCAN", "program": "our DFT code", "energy_above_hull_meV_per_atom": 37, "magnetic_order": "antiferromagnetic"}, "run_times": {"this_property": ["Our DFT code, r²SCAN single point with Bader charges (20 atoms, 256 k-points, spin-polarised): 80 s on 16 vCPUs (Intel Xeon)."]}}